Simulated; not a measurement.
{"formula": "As2Te3", "space_group": "C2/m", "property": "a dopant's or impurity's charge states, levels and formation energy", "of": {"defect": "Ru on As's site", "site": ["As", "4i", 0.2951, 0, 0.8586]}, "series": ["Guests on As's site in As2Te3 (C2/m)", "Ru on As's site in different crystals"], "results": {"r²SCAN+rVV10": {"method": {"name": "r²SCAN+rVV10 supercell at one k-point, searched from several starting structures in PBEsol, corrected for its size, and set against HSE06's band edges, with the energies of the states that are stable or nearly so from a larger supercell of 100 atoms at four k-points", "program": "VASP 6.6.1 for the supercells and the alignment of the band edges, and our DFT code for the host's permittivities, gap in HSE06 and competing phases, with our own scripts for the search, the relaxations and the size correction", "known_error": "As it's run here, against 33 measured levels of 4d and 5d metals on a site (21 in Si or Ge), this method was 0.18 eV off on average, or 14% of the gap (35% at worst), and mostly too high, where guessing mid-gap is 26% off. Any that it didn't find in the gap (5) count as at its edge. That passed our mark. For impurities of all sorts it missed our pass mark in Ge, since it lacked over a fifth of the levels and it often mistook the change from one guest to another: 29 levels were 24% of the gap off on average, and mostly too high. The tests of the method as it's run here weren't blind: the calculation, and our rules for which values count, were refined after results on those cases had been seen, though nothing was fitted to them. Formation energies were checked only for 8 interstitial 3d metals in Si, and were 0.43 eV (16%) from measured ones on average, and mostly too low.", "formation_energies": "They are VASP's, all raised by 0.01 eV, which is our DFT code's difference from it on single points at a charge of −1, each with its own elements. That is because VASP's PAW files here are lighter."}, "values": {"host_band_gap_in_HSE06_eV": 0.76, "stable_charges": [0, -1], "further_charges_may_be_stable": true, "transition_levels": [{"charges": "0/-1", "above_valence_band_eV": 0.35, "below_conduction_band_eV": 0.42}], "formation_energy_with_fermi_level_at_valence_band_top_eV": {"+2": 1.33, "+1": 1.19, "0": 1.12, "-1": 1.47}, "formation_energy_with_fermi_level_in_mid_gap_eV": null, "growth_for_these_energies": {"favours_the_defect": "most", "chemical_potentials_from_elements_at_0_K_eV": {"Ru": -1.46, "As": -0.02}, "in_equilibrium_with": ["elemental Te", "solid RuAsTe from the Materials Project"]}, "unpaired_electrons": {"0": 1, "-1": 0}, "capture_of_a_carrier": {"check_of_the_relaxation_energy": {"method": "r²SCAN+rVV10 in VASP, on its own structures, corrected for each cell's size", "in_the_first_supercell_at_one_k_point_eV": 0.07, "in_100_atoms_with_four_k_points_eV": 0.04}, "charge_before": 0, "captures": "electron", "zero_phonon_line_eV": 0.42, "relaxation_energy_eV": 0.07, "mean_phonon_energy_meV": null, "huang_rhys_factor": null, "classical_barrier_to_nonradiative_capture_eV": null, "emission_peak_if_radiative_eV": 0.35, "emission_width_at_300_K_eV": 0.14}}, "bader_charges": {"method": "Bader's partition of r²SCAN+rVV10's density in our DFT code, on VASP's structures and spins, in units of e. They are usually much smaller than formal charges.", "by_the_cell's_charge": {"0": {"guest": 0.08, "atom_that_it_replaces": 0.23, "nearest_neighbours": [{"element": "Te", "count": 6, "mean_charge": -0.08, "in_the_perfect_crystal": -0.12}]}, "−1": {"guest": 0.0, "atom_that_it_replaces": 0.23, "nearest_neighbours": [{"element": "Te", "count": 6, "mean_charge": -0.09, "in_the_perfect_crystal": -0.12}]}}}, "second_code": {"method": "Our DFT code repeated the stable states in r²SCAN+rVV10 as single points on VASP's structures and spins, with its own PAW files and its own energies of the elements. It then searched each for a lower electronic state, with the spin free and the atoms held. The structures, the band edges, any change in a larger supercell and any hydrogen-like estimate are taken from the first calculation, so those aren't checked.", "levels_above_valence_band": {"(0/−1)": {"VASP_eV": 0.35, "dft_eV": 0.35, "difference_as_percent_of_the_gap": 1.1}}, "search_by_charge": {"0": "It found no state more than 0.05 eV lower.", "−1": "It found no state more than 0.05 eV lower."}}, "g0w0": {"method": "Our DFT code ran G₀W₀ from r²SCAN, without spin–orbit coupling, on the host's own cell, with a k-mesh of 4×4×2, and on the defect's closed shells, with the supercell's 50 sites and one k-point. A closed shell's quasiparticle gives the level with the atoms held, and our own code corrects that for the cell's size, taking its charge as a point. VASP's energy of the relaxation that follows is added where an electron leaves, and subtracted where one arrives. A level that takes several electrons at once is the mean of its steps. These levels weren't converged in the cell's size or checked against measurements, and a d or f level can depend strongly on the functional from which G₀W₀ starts.", "host's_gap_eV": 0.74, "levels": {"(0/−1)": {"r²SCAN+rVV10's_level_as_percent_of_HSE06's_gap": 45, "G₀W₀'s_level_above_its_valence_band_eV": 0.32, "as_percent_of_its_gap": 43, "steps": [{"from_charge": -1, "to_charge": 0, "G₀W₀'s_level_with_the_atoms_held_eV": 0.17, "r²SCAN+rVV10's_relaxation_energy_eV": 0.06, "change_in_a_larger_supercell_eV": 0.09}]}}}}, "HSE06": {"method": {"name": "HSE06 supercell at one k-point, with the atoms relaxed from where r²SCAN+rVV10 left them after a search in PBEsol, and corrected for its size, with r²SCAN+rVV10's changes of energy in a larger supercell of 100 atoms at four k-points", "program": "Our DFT code, after the semilocal runs in VASP 6.6.1, with our own scripts for the search, the relaxations and the size correction", "known_error": "As it's run here, against 33 measured levels of 4d and 5d metals on a site (21 in Si or Ge), this method was 0.12 eV off on average, or 10% of the gap (32% at worst), and mostly too high, where guessing mid-gap is 26% off. Any that it didn't find in the gap (6) count as at its edge. That passed our mark. For impurities of all sorts it missed our pass mark in Ge, since it lacked over a fifth of the levels and it often mistook the change from one guest to another: 30 levels were 24% of the gap off on average, and mostly too high. The tests of the method as it's run here weren't blind: the calculation, and our rules for which values count, were refined after results on those cases had been seen, though nothing was fitted to them."}, "values": {"host_band_gap_eV": 0.73, "stable_charges": [0, -1], "further_charges_may_be_stable": true, "transition_levels": [{"charges": "0/-1", "above_valence_band_eV": 0.28, "below_conduction_band_eV": 0.45}], "capture_of_a_carrier": {"check_of_the_relaxation_energy": {"method": "r²SCAN+rVV10 in VASP, on its own structures, corrected for each cell's size", "in_the_first_supercell_at_one_k_point_eV": 0.07, "in_100_atoms_with_four_k_points_eV": 0.04}, "charge_before": 0, "captures": "electron", "zero_phonon_line_eV": 0.45, "relaxation_energy_eV": 0.08, "mean_phonon_energy_meV": null, "huang_rhys_factor": null, "classical_barrier_to_nonradiative_capture_eV": null, "emission_peak_if_radiative_eV": 0.37, "emission_width_at_300_K_eV": 0.15}}}, "DD-RSH-CAM": {"method": {"name": "DD-RSH-CAM supercell at one k-point, with the atoms relaxed from where r²SCAN+rVV10 left them after a search in PBEsol, and corrected for its size, with r²SCAN+rVV10's changes of energy in a larger supercell of 100 atoms at four k-points", "program": "Our DFT code, after the semilocal runs in VASP 6.6.1, with our own scripts for the search, the relaxations and the size correction", "known_error": "As it's run here, against 31 measured levels of 4d and 5d metals on a site (21 in Si or Ge), this method was 0.17 eV off on average, or 13% of the gap (32% at worst), and mostly too high, where guessing mid-gap is 25% off. Any that it didn't find in the gap (6) count as at its edge. That passed our mark. It gave no value for 2 more. For impurities of all sorts it missed our pass mark in Ge, since it lacked over a fifth of the levels and it often mistook the change from one guest to another: 30 levels were 23% of the gap off on average, and mostly too high. The tests of the method as it's run here weren't blind: the calculation, and our rules for which values count, were refined after results on those cases had been seen, though nothing was fitted to them."}, "values": {"host_band_gap_eV": 0.6, "stable_charges": [0, -1], "further_charges_may_be_stable": true, "transition_levels": [{"charges": "0/-1", "above_valence_band_eV": 0.23, "below_conduction_band_eV": 0.37}], "capture_of_a_carrier": {"check_of_the_relaxation_energy": {"method": "r²SCAN+rVV10 in VASP, on its own structures, corrected for each cell's size", "in_the_first_supercell_at_one_k_point_eV": 0.07, "in_100_atoms_with_four_k_points_eV": 0.04}, "charge_before": 0, "captures": "electron", "zero_phonon_line_eV": 0.37, "relaxation_energy_eV": 0.07, "mean_phonon_energy_meV": null, "huang_rhys_factor": null, "classical_barrier_to_nonradiative_capture_eV": null, "emission_peak_if_radiative_eV": 0.3, "emission_width_at_300_K_eV": 0.14}}}}, "explaining_quantities": {"about": "These are for the first supercell, and the charges that came out stable, except those whose energy is only an estimate. Each functional relaxes from the last one's structure, and stops once it's predicted to gain under 8 meV more (16 in r²SCAN, after its first step), so distances may be a few hundredths of an Å off its own minimum, or still the last one's. One k-point can split bonds that should be equal, by as much as 6% for a soft centre in a narrow gap, and so a splitting of that size doesn't show a real distortion. A guest's move off its site may be false too. Orbitals are Kohn–Sham ones at the supercell's one k-point, which misses the band edges, and count from that functional's own valence-band top with no correction for the cell's charge, so they aren't transition levels. The nearest atoms needn't all be bonded.", "host_band_edges_on_r²SCAN+rVV10's_structure_with_the_mean_potentials_aligned": {"r²SCAN+rVV10": {"valence_band_top_eV": 0.0, "conduction_band_bottom_eV": 0.52}, "HSE06": {"valence_band_top_eV": -0.15, "conduction_band_bottom_eV": 0.61}}, "host_static_permittivity_in_r²SCAN_principal_values": [21.2, 119.8, 139.8], "r²SCAN+rVV10": {"moments_and_shares": "within VASP's atomic spheres", "nearest_atoms_of_the_replaced_atom_Å": {"Te": [2.73, 2.83, 2.83, 2.92, 2.92, 3.0]}, "by_charge": {"0": {"nearest_atoms_Å": {"Te": [2.68, 2.68, 2.68, 2.71, 2.71]}, "guest_off_its_site_Å": 0.17, "largest_move_of_a_host_atom_Å": 0.35, "the_cell's_moment_μB": 1, "moment_on_the_guest_μB": 0.53, "highest_filled_orbital": {"eV": -0.03, "percent_on_the_guest": 16}, "lowest_empty_orbital": {"eV": 0.16, "percent_on_the_guest": 50}}, "-1": {"nearest_atoms_Å": {"Te": [2.66, 2.68, 2.68, 2.69, 2.69]}, "guest_off_its_site_Å": 0.18, "largest_move_of_a_host_atom_Å": 0.34, "the_cell's_moment_μB": 0, "highest_filled_orbital": {"eV": 0.03, "percent_on_the_guest": 46}, "lowest_empty_orbital": {"eV": 0.68, "percent_on_the_guest": 4}}}}, "HSE06": {"moments_and_shares": "Hirshfeld's and Voronoi's, in our DFT code", "nearest_atoms_of_the_replaced_atom_Å": {"Te": [2.7, 2.82, 2.82, 2.91, 2.92, 2.99]}, "by_charge": {"0": {"nearest_atoms_Å": {"Te": [2.66, 2.67, 2.67, 2.7, 2.7]}, "guest_off_its_site_Å": 0.16, "largest_move_of_a_host_atom_Å": 0.38, "the_cell's_moment_μB": 1, "moment_on_the_guest_μB": 0.63, "highest_filled_orbital": {"eV": -0.08, "percent_on_the_guest": 5}, "lowest_empty_orbital": {"eV": 0.53, "percent_on_the_guest": 37}}, "-1": {"nearest_atoms_Å": {"Te": [2.65, 2.67, 2.67, 2.68, 2.68]}, "guest_off_its_site_Å": 0.15, "largest_move_of_a_host_atom_Å": 0.4, "the_cell's_moment_μB": 0, "highest_filled_orbital": {"eV": -0.08, "percent_on_the_guest": 12}, "lowest_empty_orbital": {"eV": 0.95, "percent_on_the_guest": 1}}}}, "DD-RSH-CAM": {"moments_and_shares": "Hirshfeld's and Voronoi's, in our DFT code", "nearest_atoms_of_the_replaced_atom_Å": {"Te": [2.72, 2.82, 2.82, 2.93, 2.93, 2.99]}, "by_charge": {"0": {"nearest_atoms_Å": {"Te": [2.67, 2.69, 2.69, 2.71, 2.71]}, "guest_off_its_site_Å": 0.15, "largest_move_of_a_host_atom_Å": 0.39, "the_cell's_moment_μB": 1, "moment_on_the_guest_μB": 0.73, "highest_filled_orbital": {"eV": -0.09, "percent_on_the_guest": 4}, "lowest_empty_orbital": {"eV": 0.51, "percent_on_the_guest": 35}}, "-1": {"nearest_atoms_Å": {"Te": [2.66, 2.68, 2.68, 2.69, 2.69]}, "guest_off_its_site_Å": 0.13, "largest_move_of_a_host_atom_Å": 0.42, "the_cell's_moment_μB": 0, "highest_filled_orbital": {"eV": -0.1, "percent_on_the_guest": 6}, "lowest_empty_orbital": {"eV": 0.82, "percent_on_the_guest": 1}}}}}, "structure": {"host": {"relaxed_in": "r²SCAN+rVV10", "relaxed_by": "our DFT code", "cell": {"a": 14.613, "b": 4.022, "c": 9.989, "beta": 94.73}, "sites": [["As", "4i", 0.1175, 0, 0.4386], ["As", "4i", 0.2951, 0, 0.8586], ["Te", "4i", 0.1283, 0, 0.9679], ["Te", "4i", 0.2785, 0, 0.3361], ["Te", "4i", 0.4653, 0, 0.7121]], "starting_structure": "a measured one from the Crystallography Open Database"}, "defect_in_r²SCAN+rVV10": {"supercell_vectors_Å": [[-0.856, 0.0, 9.952], [7.307, -10.054, 0.024], [7.307, 10.054, 0.024]], "the_16_nearest_atoms_from_the_guest_by_charge_Å": {"0": [["Te", 2.28, 0.0, -1.29], ["Te", -0.83, -1.9, -1.68], ["Te", -2.38, 0.0, 1.22], ["Te", -0.83, 1.91, -1.69], ["Te", 0.8, -1.88, 1.78], ["Te", 0.8, 1.89, 1.77], ["As", 1.56, 2.13, -2.85], ["As", 1.56, -2.13, -2.85], ["As", -1.67, -2.0, 2.98], ["As", -1.66, 2.01, 2.97], ["As", -0.1, -4.06, 0.18], ["As", -0.09, 4.06, 0.16], ["As", -2.54, 0.01, -4.17], ["Te", -2.61, 4.01, 1.19], ["Te", -2.62, -4.0, 1.2], ["Te", 2.6, -4.02, -1.23]], "-1": [["Te", 2.29, 0.0, -1.26], ["Te", -2.36, 0.0, 1.22], ["Te", -0.81, -1.9, -1.7], ["Te", -0.81, 1.9, -1.7], ["Te", 0.78, -1.87, 1.77], ["Te", 0.78, 1.87, 1.77], ["As", 1.59, -2.11, -2.83], ["As", 1.58, 2.12, -2.84], ["As", -1.67, -2.0, 2.99], ["As", -1.66, 2.0, 2.99], ["As", -0.06, -4.02, 0.16], ["As", -0.07, 4.03, 0.16], ["As", -2.52, 0.0, -4.16], ["Te", -2.6, -3.99, 1.19], ["Te", -2.6, 3.99, 1.19], ["Te", 2.62, 4.02, -1.22]]}}}, "notes": {"on all the methods": ["Charges from +3 to −2 were calculated, in a supercell of 50 atoms whose images lie 10.0 Å apart. There, at one mean-value k-point, away from Γ, VASP relaxed 118 defect structures with PBEsol, and then, with r²SCAN+rVV10, the best at each charge that the defect held. A relaxation stops, often at its first step in the second functional, once it is predicted to gain under 4 meV more in the first or 8 meV in the second (16 after its first step), and that gain is counted. One that runs out of steps may have up to 50 meV left. The size correction (after Kumagai and Oba) uses a static permittivity of 21 to 140 by axis. Of the structures in PBEsol, 24 began from random distortions on the reported site, at charges of +2, +1, 0 and −1. Where PBEsol left other forms near the best there, the lowest few were relaxed in r²SCAN+rVV10 too. That stage found no clearly lower state that is counted. Each of two sites of As had its own search through the charges. The numbers here are for the site As2, on which the defect costs least in r²SCAN+rVV10, to within 0.05 eV, at a charge of 0.", "The levels on the other site are only for information, and are from r²SCAN+rVV10's energies in the first supercell, counted from HSE06's valence-band top. On As1 it costs 0.76 eV more in mid-gap, and has (+1/−3) at 0.28 eV.", "Only the nearest neighbours are listed, so longer bonds may be left out.", "An element's sites are numbered in the order in which the structure lists them.", "Every value leaves out spin–orbit coupling, which in r²SCAN+rVV10 narrows the host's gap by 0.14 eV (26%).", "The host was relaxed with its symmetry kept. On a coarser k-mesh that both codes took, VASP's gap with the supercell's PAW files differs from our DFT code's in HSE06 by −0.042 eV (−5.5%), and in DD-RSH-CAM by −0.019 eV (−3.1%). The conduction-band bottom is set by our DFT code's gap, so depths below it from VASP's cells would change by as much against VASP's own.", "DD-RSH-CAM's share of exact exchange comes from the electronic permittivity in r²SCAN, and wasn't made self-consistent. Fitted to the screening in the random-phase approximation on r²SCAN's bands, its inverse range is 1.20 Å⁻¹.", "The search can still miss a lower structure. In 91 settled defects of a random sample, twelve further random starting structures at each charge that they held lowered the least energy at some Fermi level by over 0.1 eV in 11, in r²SCAN's first supercell. The median of those falls was 0.4 eV (17% of the gap), and the largest 1.9 eV. Counting unstable charges too, 27 of 424 states fell by over 0.1 eV. This record's values include no such further random structures.", "To scale any error here, 0.1 eV is 13% of this crystal's gap in HSE06. The tests and other runs of ours that the methods' notes cite mostly used earlier builds of the programs."], "on r²SCAN+rVV10": ["Aligned by the mean electrostatic potential, HSE06's valence-band top lies 0.15 eV below r²SCAN+rVV10's, and its conduction-band bottom 0.09 eV above r²SCAN+rVV10's, whose gap is 0.52 eV with the supercell's settings. Unless it is said below, a deep level stays put while those edges move, so its depth changes by that edge's shift.", "With r²SCAN+rVV10, VASP also relaxed the states that are stable or nearly so in a larger supercell, of 100 atoms whose images lie 14.6 Å apart, and corrected them likewise. That changed their energies by +0.37 eV at +2, +0.30 eV at +1, +0.21 eV at 0 and +0.30 eV at −1. In that cell they and the perfect crystal were last relaxed with four k-points in place of one, which by itself changed their energies by up to 0.03 eV, except that a state with a trapped or a widely spread carrier kept one, and takes that change from a state without it. The results include those changes, while the structures and the relaxation that follows a capture are the first cell's. Any other charge takes the change of the nearest one that was repeated. Counting from the valence-band top, the first cell alone gave (0/−1) at 0.26 eV. A still larger cell might move the formation energy by up to as much again, either way.", "Where one more hole or electron leaves the structure and the other spins much as they were, the number of such carriers that are taken to move with their band edge grows by at most one, and beyond the stable charges it doesn't fall. ", "No positive state was found to be stable in the gap (though the crossing (+1/0) lies only 0.07 eV inside the valence band).", "At a charge of 0 the defect can capture an electron from the conduction-band bottom, which frees 0.42 eV. The atoms then move, by 1.4 amu^½ Å in mass-weighted distance, and give 0.07 eV to phonons, so the emission peaks at 0.35 eV. Of that relaxation, 0.04 eV is the correction for the cell's size, mostly for the ions' polarisation beyond it. The motion and its forces are only those within the cell. They relax too little within the cell for the phonons' energy to be told from noise, but by a classical estimate the band is 0.14 eV wide at half its height at 300 K. As it came, that energy is 19 meV, for a Huang–Rhys factor of 3.5, which is only for information. The two states' parabolas cross 0.47 eV up, which is the classical barrier to capture without light. Any error in HSE06's gap passes into these energies. This isn't the light of a transition within Ru's own d or f shells, which wasn't calculated. With so little relaxation the barrier can't be told from noise either. In our tests of an earlier version of this method in GaN, emission peaks were 0.15 to 0.9 eV too low, or 4 to 26% of its gap.", "At a charge of +3 and +2 at least one starting structure didn't settle, or moved atoms too far out for this cell, and is left out. Where Ru has a partly filled d or f shell, its levels are less sure, since r²SCAN misplaces such a shell. The search stops at a charge of −2, though the defect may have room for more electrons. So a level may be missing, and the formation energy too high where the Fermi level is high. Runs beyond it were made, but some didn't settle or moved atoms too far out for this cell.", "These numbers aren't settled, and are only for information. In mid-gap the formation energy came out at 1.08 eV.", "At a charge of +2 and +1, where it isn't stable, the last carriers may be the band's own, which only so small a cell holds near the defect.", "The chemical potentials rest on energies at 0 K in r²SCAN+rVV10, by our DFT code, of the elements, the host and any competing phases, each relaxed within its symmetry and searched for lower magnetic states in small cells. Those phases were picked from lists of known and predicted crystals by earlier calculations and learned potentials' estimates, so one may have been missed. Unmeasured cells that seem to be only the host with a little of the guest weren't counted."], "on HSE06": ["Our DFT code then relaxed the perfect cell and four of the defect's structures in HSE06, on the same lattice but without dispersion forces. The perfect cell's atoms moved by up to 0.03 Å, which gained 0.08 eV, and the defect's structures were given the same moves beforehand. The valence-band top and the gap of 0.73 eV are HSE06's by our DFT code for the crystal's own cell, whose atoms were relaxed likewise, but on a k-mesh and with its symmetry kept. That narrowed the gap by 0.03 eV.", "At each structure's end our DFT code searched for a lower electronic state, with the net spin free. The atoms were held in that search, so it can miss a state that is lower only once they have moved. For the states that count it found none more than 0.03 eV lower.", "With r²SCAN+rVV10, VASP also relaxed the states that are stable or nearly so in a larger supercell, of 100 atoms whose images lie 14.6 Å apart, and corrected them likewise. That changed their energies by +0.37 eV at +2, +0.30 eV at +1, +0.21 eV at 0 and +0.30 eV at −1. In that cell they and the perfect crystal were last relaxed with four k-points in place of one, which by itself changed their energies by up to 0.03 eV, except that a state with a trapped or a widely spread carrier kept one, and takes that change from a state without it. HSE06 wasn't run in that cell, and its energies at those charges are given the same changes. Any other charge takes the change of the nearest one that was repeated.", "As the Fermi level rises through the gap, the defect's charge goes from 0 to −1. (0/−1) lies 0.28 eV above the valence-band top and 0.45 eV below the conduction-band bottom. No positive state was found to be stable in the gap (though the crossing (+2/0) lies only 0.07 eV inside the valence band).", "Counting from the valence-band top, the study from r²SCAN+rVV10's energies, in HSE06's gap of 0.76 eV on r²SCAN's structure, has (0/−1) at 0.35 eV.", "In HSE06 some of the charge is in a band at a charge of +1, so that state is left out.", "The defect's own relaxation in HSE06 gained 0.04 eV at +2, 0.04 eV at 0 and 0.04 eV at −1.", "At a charge of 0 the defect can capture an electron from the conduction-band bottom, which frees 0.45 eV. The atoms then move, by 1.5 amu^½ Å in mass-weighted distance, and give 0.08 eV to phonons, so the emission peaks at 0.37 eV. Of that relaxation, 0.04 eV is the correction for the cell's size, mostly for the ions' polarisation beyond it. The motion and its forces are only those within the cell. They relax too little within the cell for the phonons' energy to be told from noise, but by a classical estimate the band is 0.15 eV wide at half its height at 300 K. As it came, that energy is 17 meV, for a Huang–Rhys factor of 4.7, which is only for information. The two states' parabolas cross 0.43 eV up, which is the classical barrier to capture without light. Any error in HSE06's gap passes into these energies. This isn't the light of a transition within Ru's own d or f shells, which wasn't calculated. With so little relaxation the barrier can't be told from noise either. This hybrid's light, as it's calculated here, wasn't checked against measurement.", "At a charge of +3 and +2 at least one starting structure didn't settle, or moved atoms too far out for this cell, and is left out. Where Ru has a partly filled d or f shell, its levels are less sure, since its starting structures and spins come from semilocal functionals, and a hybrid too can misplace such a shell. The search stops at a charge of −2, though the defect may have room for more electrons. So a level may be missing where the Fermi level is high. Runs beyond it were made, but some didn't settle or moved atoms too far out for this cell."], "on DD-RSH-CAM": ["Our DFT code then relaxed the perfect cell and four of the defect's structures in DD-RSH-CAM, on the same lattice but without dispersion forces. The perfect cell's atoms moved by up to 0.02 Å, which gained 0.01 eV, and the defect's structures were given the same moves beforehand. The valence-band top and the gap of 0.60 eV are DD-RSH-CAM's by our DFT code for the crystal's own cell, whose atoms were relaxed likewise, but on a k-mesh and with its symmetry kept. That hardly changed the gap. DD-RSH-CAM's share of exact exchange falls from 100% at short range to 3% at long range, which is the inverse of the crystal's electronic permittivity, and is half way between at 0.4 Å.", "At each structure's end our DFT code searched for a lower electronic state, with the net spin free. The atoms were held in that search, so it can miss a state that is lower only once they have moved. For the states that count it found none more than 0.03 eV lower.", "With r²SCAN+rVV10, VASP also relaxed the states that are stable or nearly so in a larger supercell, of 100 atoms whose images lie 14.6 Å apart, and corrected them likewise. That changed their energies by +0.37 eV at +2, +0.30 eV at +1, +0.21 eV at 0 and +0.30 eV at −1. In that cell they and the perfect crystal were last relaxed with four k-points in place of one, which by itself changed their energies by up to 0.03 eV, except that a state with a trapped or a widely spread carrier kept one, and takes that change from a state without it. DD-RSH-CAM wasn't run in that cell, and its energies at those charges are given the same changes. Any other charge takes the change of the nearest one that was repeated.", "As the Fermi level rises through the gap, the defect's charge goes from 0 to −1. (0/−1) lies 0.23 eV above the valence-band top and 0.37 eV below the conduction-band bottom. No positive state was found to be stable in the gap.", "Counting from the valence-band top, the study from r²SCAN+rVV10's energies, in HSE06's gap of 0.8 eV, has (0/−1) at 0.35 eV. That puts (0/−1) 0.42 eV below HSE06's conduction-band bottom.", "In DD-RSH-CAM some of the charge is in a band at a charge of +2 and +1, so those are left out.", "The defect's own relaxation in DD-RSH-CAM gained 0.04 eV at 0 and 0.04 eV at −1.", "At a charge of 0 the defect can capture an electron from the conduction-band bottom, which frees 0.37 eV. The atoms then move, by 1.6 amu^½ Å in mass-weighted distance, and give 0.07 eV to phonons, so the emission peaks at 0.30 eV. Of that relaxation, 0.04 eV is the correction for the cell's size, mostly for the ions' polarisation beyond it. The motion and its forces are only those within the cell. They relax too little within the cell for the phonons' energy to be told from noise, but by a classical estimate the band is 0.14 eV wide at half its height at 300 K. As it came, that energy is 18 meV, for a Huang–Rhys factor of 3.9, which is only for information. The two states' parabolas cross 0.33 eV up, which is the classical barrier to capture without light. Any error in DD-RSH-CAM's gap passes into these energies. This isn't the light of a transition within Ru's own d or f shells, which wasn't calculated. With so little relaxation the barrier can't be told from noise either. This hybrid's light, as it's calculated here, wasn't checked against measurement.", "At a charge of +3 and +2 at least one starting structure didn't settle, or moved atoms too far out for this cell, and is left out. Where Ru has a partly filled d or f shell, its levels are less sure, since its starting structures and spins come from semilocal functionals, and a hybrid too can misplace such a shell. The search stops at a charge of −2, though the defect may have room for more electrons. So a level may be missing where the Fermi level is high. Runs beyond it were made, but some didn't settle or moved atoms too far out for this cell."]}, "run_times": ["HSE06 single point, with a search for lower states, in our DFT code, 2 runs (50 atoms): 157 to 330 s each on 8 vCPUs (AMD EPYC, Intel Xeon).", "HSE06 relaxation, with a search for lower states, in our DFT code, 5 runs (50 atoms): 278 to 2,457 s each on 8 vCPUs (AMD EPYC, Intel Xeon).", "HSE06 band edges of the host in our DFT code, 2 runs (10 atoms): 65 to 84 s each on 16 vCPUs (Intel Xeon).", "HSE06 relaxation of the host's own cell in our DFT code (10 atoms): 131 s on 8 vCPUs (Intel Xeon).", "DD-RSH-CAM single point, with a search for lower states, in our DFT code, 2 runs (50 atoms): 255 to 473 s each on 8 vCPUs (Intel Xeon).", "DD-RSH-CAM relaxation, with a search for lower states, in our DFT code, 5 runs (50 atoms): 729 to 3,581 s each on 8 vCPUs (Intel Xeon).", "DD-RSH-CAM band edges of the host in our DFT code, 2 runs (10 atoms): 95 to 161 s each on 16 vCPUs (Intel Xeon).", "DD-RSH-CAM relaxation of the host's own cell in our DFT code (10 atoms): 118 s on 8 vCPUs (Intel Xeon).", "HSE06 single point of a reference in our DFT code, 2 runs (2 atoms): 35 to 110 s each on 8 vCPUs (AMD EPYC, Intel Xeon).", "r²SCAN+rVV10 single point, with a search for lower states, in our DFT code, 3 runs (50 atoms): 97 to 191 s each on 8 vCPUs (Intel Xeon).", "r²SCAN+rVV10 single point of a reference in our DFT code, 2 runs (2 atoms): 4 to 7 s each on 8 vCPUs (AMD EPYC, Intel Xeon).", "G₀W₀ of the host in our DFT code (10 atoms): 39 s on 16 vCPUs (Intel Xeon).", "G₀W₀ of a doped supercell in our DFT code (50 atoms): 88 s on 16 vCPUs (Intel Xeon)."]}